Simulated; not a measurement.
{"formula": "Ca2LaMg3", "space_group": "P4/mmm", "property": "magnetic moments under pressure", "method": {"name": "r²SCAN, from cells of slightly less and more volume with the shape and atoms relaxed, at 0 K", "program": "dft", "known_error": "In our tests of r²SCAN on three strongly magnetic metals, the net moment's fall with pressure was within 12% of the measured one in two of them, but three times too small in YFe₂, and in 29 crystals whose d ln m/d ln V was 1 or more, another meta-GGA found no magnetic order in half, and typically differed by a factor of two in the rest."}, "notes": ["The remaining notes are on the crystal's structure and ground state.", "r²SCAN can give a metal moments that are too large, or that the real one lacks, and can choose the wrong order."], "caution": "The crystal's structure or ground state is in some doubt; see the notes after the results.", "values": {"log_moment_slope_with_log_volume": 0.97, "hydrostatic_bulk_modulus_GPa": 28.5}, "structure": {"cell": {"a": 3.916, "c": 12.335}, "sites": [["Ca", "2g", 0, 0, 0.3348], ["La", "1a", 0, 0, 0], ["Mg", "1d", 0.5, 0.5, 0.5], ["Mg", "2h", 0.5, 0.5, 0.1707]], "relaxed_in": "r²SCAN", "starting_structure": "a calculated one from the Alexandria database"}, "ground_state": {"method": "r²SCAN", "program": "dft", "energy_above_hull_meV_per_atom": 21, "magnetic_order": "antiferromagnetic", "kind_of_order_is_decided_in_this_method": false}, "notes_on_the_results": {"notes": ["With 2% less and more volume (steps of 0.02 in ln V), and the shape and atoms relaxed, in the same magnetic order, the pressure changes by +0.59 and −0.55 GPa, which is a bulk modulus of 28.5 GPa. Each 1% of volume changes a by 0.33% and c by 0.35%.", "The integral of the spin density's size, which is 0.07 μB per atom, changes by −1.84% when squeezed and by +2.04% when stretched, so d ln m/d ln V is 0.97.", "The remaining notes are on the crystal's structure and ground state.", "The magnetic order is undecided, since the lowest states are too close to rank with confidence."]}, "run_times": {"this_property": ["r²SCAN relaxation in a fixed cell, 5 runs (12 atoms, 242 k-points, spin-polarised): from 17 s (1 step) to 38 s (4 steps) on 16 vCPUs (AMD EPYC), summing to 2.2 min."]}}